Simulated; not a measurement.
{"formula": "ZnP2S6", "space_group": "C2/c", "property": "point defect", "of": {"defect": "S vacancy", "site": ["S", "8f", 0.1299, 0.2854, 0.1034]}, "method": {"name": "DD-RSH-CAM supercell at one k-point, with the atoms held where r²SCAN left them after a search in PBEsol, and corrected for its size", "program": "VASP 6.6.1, with our DFT code for the band gap and the permittivities, and pydefect 0.10.1 for the correction", "known_error": "Seven anion vacancies' levels were 0.2 eV from measured ones on average."}, "notes": ["Charges from +2 to 0 were calculated, in a supercell of 54 atoms whose images lie 11.2 Å apart. There, at one mean-value k-point, away from Γ, VASP relaxed nine defect structures with PBEsol, and then, with r²SCAN, the best at each charge that the defect held. A relaxation stops, often at its first step in the second functional, once it is predicted to gain under 4 meV more in the first or 8 meV in the second, and that gain is counted. One that runs out of steps may have up to 50 meV left. The size correction (after Kumagai and Oba) uses a static permittivity of 7.5 to 10.8 by axis. Of three sites it is on the one that is lowest at a charge of +2, by 0.30 and 0.49 eV in PBEsol. Its other charges were started only there, and on another site its levels may differ.", "Only the nearest neighbours are listed, so longer bonds may be left out.", "The remaining notes are on the crystal's structure and ground state.", "The gap in r²SCAN is typically 20 to 30% too narrow, by our tests."], "caution": "Some of these results are doubtful; see the notes after them.", "structure": {"cell": {"a": 12.508, "b": 12.54, "c": 5.671, "beta": 116.63}, "sites": [["Zn", "4e", 0, 0.2132, 0.25], ["P", "8f", 0.219, 0.4152, 0.3005], ["S", "8f", 0.1067, 0.0864, 0.5923], ["S", "8f", 0.1299, 0.2854, 0.1034], ["S", "8f", 0.1515, 0.44, 0.5793]], "relaxed_in": "r²SCAN", "starting_structure": "a calculated one from the Alexandria database"}, "values": {"host_band_gap_eV": 3.6, "stable_charges": [2, 0], "further_charges_may_be_stable": true, "transition_levels": [{"charges": "+2/0", "above_valence_band_eV": 1.25, "below_conduction_band_eV": 2.35}]}, "ground_state": {"method": "r²SCAN", "program": "our DFT code", "energy_above_hull_meV_per_atom": 45, "magnetic_order": "none"}, "notes_on_the_results": {"notes": ["VASP then ran DD-RSH-CAM on three of the defect's structures and on the perfect cell, with the atoms held. Those are the states that were stable in r²SCAN or might become so, and the hybrid hasn't tested any other charge. The valence-band top is the perfect cell's highest level, moved by r²SCAN's step from its k-point to the true top, and the gap of 3.6 eV is DD-RSH-CAM's by our DFT code. DD-RSH-CAM's share of exact exchange falls from 100% at short range to 18% at long range, which is the inverse of the crystal's electronic permittivity, and is half way between at 0.4 Å.", "As the Fermi level rises through the gap, the defect's charge seems to go from +2 to 0. (+2/0) lies 1.25 eV above the valence-band top and 2.35 eV below the conduction-band bottom. It takes more than one electron at once (negative U), and there the charge +1 lies 0.41 eV higher. No negative state was found to be stable in the gap.", "Counting from the valence-band top, the study from r²SCAN's energies, in HSE06's gap of 3.0 eV, has (+2/0) at 0.87 eV. That puts (+2/0) 2.18 eV below HSE06's conduction-band bottom.", "At a charge of +2, one P atom nearby moves 1.1 Å away from the site, and then has 4 S at 1.93 to 2.13 Å. At a charge of 0, its nearest P (at first 2.01 Å away) moves about 0.1 Å inwards, and its nearest Zn (at first 2.32 Å away) moves about 0.8 Å outwards.", "No run was made at a negative charge, since the search stops where PBEsol shows no level of the defect's own for more electrons, so such a state isn't ruled out.", "The study in r²SCAN has these doubts, which the hybrid hasn't tested. A separate search, for the crystal's doping limits, found this defect lower, with a formation energy at the valence-band top of 3.11 eV at a charge of −1 and 4.94 eV at −2, though perhaps on another site. So a stable charge or a level may be missing or wrong here."]}, "run_times": {"this_property": ["Our DFT code, r²SCAN DFPT permittivity and Born charges with their ground state (18 atoms, 45 k-points, further k-points of its own for the field's response): 20 s on 16 vCPUs (AMD EPYC).", "Our DFT code, RPA@r²SCAN dielectric matrix at one q-point with its ground state (18 atoms, 2 k-points, 1,659 empty bands, 150 eV screening cutoff): 56 s on 16 vCPUs (Intel Xeon).", "Our DFT code, DD-RSH-CAM single point (18 atoms, 24 k-points): 2.6 min on 16 vCPUs (Intel Xeon).", "Our DFT code, DD-RSH-CAM's screened stand-in single point with band energies (18 atoms, 24 k-points, bands at 3 k-points): 3.3 min on 16 vCPUs (Intel Xeon).", "Our DFT code, r²SCAN single point (18 atoms, 24 k-points): 16 s on 4 vCPUs (Intel Xeon).", "Our DFT code, HSE06 single point with band energies (18 atoms, 24 k-points, bands at 3 k-points): 69 s on 16 vCPUs (AMD EPYC).", "Our DFT code, r²SCAN single point with band energies (18 atoms, 45 k-points, bands at 4 k-points): 18 s on 4 vCPUs (Intel Xeon).", "Our DFT code, r²SCAN DFPT Γ-point phonons, permittivity and Born charges with their ground state (18 atoms, 45 k-points, further k-points of its own for the field's response): 35 s on 16 vCPUs (AMD EPYC).", "pydefect, finite-size charge corrections, 10 runs: 2 to 3 s each on 4 vCPUs (AMD EPYC), summing to 24 s.", "Its runs, timed or not, include those on the perfect crystal, and the semilocal search for the defect's structures."]}}